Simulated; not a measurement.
{"formula": "C12H12N2O4", "space_group": "P-1", "property": "spin–orbit splittings at the band edges", "method": {"name": "r²SCAN with spin–orbit coupling", "program": "dft", "known_error": "In our tests on 11 semiconductors with no atom heavier than tellurium, r²SCAN's split-off energies were typically 5% under the measured ones (in Carrier and Wei, arXiv:cond-mat/0403409), while its gaps are usually too narrow, and its spin splittings have had only one test against measurement (Sakano et al., arXiv:1205.3005)."}, "notes": ["The bands, and so the gap, were made self-consistent with spin–orbit coupling, with no atom moved.", "The crystal has an inversion, which with time reversal keeps every level twofold, so no band's spins are split.", "Coordinates of k are in the reciprocal axes of the conventional cell.", "The remaining notes are on the crystal's structure and ground state.", "In a crystal of molecules, the gap in r²SCAN+rVV10 was typically 35 to 45% narrower than by G₀W₀ in our tests."], "structure": {"cell": {"a": 6.908, "b": 8.915, "c": 9.662, "alpha": 74.6, "beta": 71.58, "gamma": 77.05}, "sites": [["C", "2i", 0.0491, 0.4341, 0.1867], ["C", "2i", 0.0704, 0.3123, 0.7063], ["C", "2i", 0.0696, 0.466, 0.7049], ["C", "2i", 0.2306, 0.0068, 0.1487], ["C", "2i", 0.247, 0.9742, 0.0128], ["C", "2i", 0.2794, 0.4094, 0.4922], ["C", "2i", 0.2867, 0.9322, 0.4022], ["C", "2i", 0.3147, 0.8948, 0.254], ["C", "2i", 0.3474, 0.8281, 0.9804], ["C", "2i", 0.3564, 0.7874, 0.8385], ["C", "2i", 0.4206, 0.7507, 0.2195], ["C", "2i", 0.4366, 0.7169, 0.0838], ["H", "2i", 0.0132, 0.775, 0.2112], ["H", "2i", 0.0545, 0.6137, 0.8498], ["H", "2i", 0.149, 0.3357, 0.2371], ["H", "2i", 0.1464, 0.5029, 0.0897], ["H", "2i", 0.1503, 0.1183, 0.1762], ["H", "2i", 0.1819, 0.0609, 0.931], ["H", "2i", 0.2261, 0.1782, 0.533], ["H", "2i", 0.2409, 0.637, 0.5363], ["H", "2i", 0.2908, 0.8674, 0.6498], ["H", "2i", 0.3876, 0.4164, 0.3826], ["H", "2i", 0.4918, 0.6652, 0.2992], ["H", "2i", 0.4853, 0.3964, 0.9412], ["O", "2i", 0.2485, 0.0733, 0.4109], ["O", "2i", 0.2803, 0.9043, 0.7453], ["O", "2i", 0.3031, 0.8159, 0.5107], ["O", "2i", 0.4236, 0.6544, 0.8145], ["N", "2i", 0.201, 0.2806, 0.5737], ["N", "2i", 0.2027, 0.5233, 0.5696]], "relaxed_in": "r²SCAN+rVV10", "starting_structure": "a measured one from the Crystallography Open Database"}, "values": {"r²SCAN_gap_without_the_coupling_eV": 3.37, "r²SCAN_gap_with_the_coupling_eV": 3.37, "valence_top_at": "near k = (0.13, 0.08, 0.17)", "conduction_bottom_at": "near k = (−0.08, 0.42, 0.08)", "valence_spin_splitting_meV": 0, "valence_spin_splitting_coefficient_α_eV_Å": 0, "conduction_spin_splitting_meV": 0, "conduction_spin_splitting_coefficient_α_eV_Å": 0}, "ground_state": {"method": "r²SCAN+rVV10", "program": "dft", "energy_above_hull_meV_per_atom": 160, "magnetic_order": "none"}, "notes_on_the_results": {"notes": ["Without the coupling, neither edge is a threefold level that lies clear of the other bands, so no split-off energy is given.", "The remaining notes are on the crystal's structure and ground state.", "Its volume ends 7% smaller than in the measured structure from which it began. The calculation leaves out thermal and zero-point expansion."]}, "run_times": {"this_property": ["r²SCAN single point, 2 runs (60 atoms): 6 s (18 k-points) and 26 s (90 k-points) on 16 vCPUs (AMD EPYC).", "r²SCAN single point with band energies, 2 runs (60 atoms, 18 k-points): 16 s (bands at 48 k-points) and 18 s (bands at 94 k-points) on 16 vCPUs (AMD EPYC).", "r²SCAN+SOC single point with band energies (60 atoms, 18 k-points, with a search for the band edges over many further k-points): 19 s on 16 vCPUs (AMD EPYC).", "Together these used 23 vCPU-minutes."]}}